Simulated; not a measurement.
{"formula": "Ni15RhGe4", "space_group": "P4/mmm", "property": "magnetocrystalline anisotropy and orbital moments", "method": {"name": "r²SCAN with spin–orbit coupling, in the projected form, by second variation, summed by tetrahedra, without the spins' canting", "program": "dft", "known_error": "On 20 ferromagnetic metals in our tests, given their measured structures and orders, it had the measured easy direction for 16 and the anisotropy constant within a factor of two for 10, but another order can reverse its sign. r²SCAN has no unique form for spins that can tilt. On 60 random magnets with small cells, in the DFT code but with smearing, older PAW data and coarser k-meshes, the spin–orbit part in its multicollinear form, which we trust less, differed from the projected form's by a median of 21%, and had the other sign for 6."}, "notes": ["The anisotropy is for 0 K, and includes the dipolar energy. We haven't tested the orbital moments against measurements.", "An element's sites are numbered as they come in the structure.", "The remaining notes are on the crystal's structure and ground state.", "r²SCAN can give a metal moments that are too large, or that the real one lacks, and can choose the wrong order."], "caution": "The crystal's structure or ground state is in some doubt; see the notes after the results.", "structure": {"cell": {"a": 3.549, "c": 17.701}, "sites": [["Ni", "1a", 0, 0, 0], ["Ni", "2e", 0, 0.5, 0.5], ["Ni", "2g", 0, 0, 0.2021], ["Ni", "2g", 0, 0, 0.4006], ["Ni", "4i", 0, 0.5, 0.102], ["Ni", "4i", 0, 0.5, 0.3012], ["Rh", "1c", 0.5, 0.5, 0], ["Ge", "2h", 0.5, 0.5, 0.2023], ["Ge", "2h", 0.5, 0.5, 0.4006]], "relaxed_in": "r²SCAN", "starting_structure": "a calculated one from the Alexandria database"}, "values": {"anisotropy_constant_MJ_per_m3": -0.52, "anisotropy_energy_meV_per_magnetic_atom": -0.12, "easy_plane_at_right_angles_to": "c", "direction_is_clear_of_the_k_point_error": true, "field_that_turns_it_out_of_the_plane_T": 4.7, "spin_magnetisation_T": 0.28, "orbital_moments_μB": {"spins along c": {"Ni1": 0.057, "Ni2": 0.011, "Ni3": 0.011, "Ni4": 0.003, "Ni5": 0.044, "Ni6": 0.001, "Rh": 0.069}, "spins along a": {"Ni1": 0.059, "Ni2": 0.006, "Ni3": 0.026, "Ni4": 0.01, "Ni5": 0.036, "Ni6": 0.003, "Rh": 0.091}}}, "ground_state": {"method": "r²SCAN", "program": "dft", "energy_above_hull_meV_per_atom": 38, "magnetic_order": "ferromagnetic", "kind_of_order_is_decided_in_this_method": false}, "notes_on_the_results": {"notes": ["Spin–orbit coupling is added to the collinear state by second variation. In r²SCAN the spin moments within atomic spheres are Ni1 0.86, Ni2 0.15, Ni3 0.32, Ni4 0.13, Ni5 0.66, Rh 0.98 μB. The magnetic atoms are taken to be those of Ni1, Ni5 and Rh.", "The spins lie in the plane at right angles to c. Along c they cost 0.121 meV per magnetic atom more, so K = −0.52 MJ/m³, to within about 0.02 from the k-points and how they are summed.", "In meV per magnetic atom, the energy along a less that along c is made of −0.107 from spin–orbit coupling in second variation with smearing, −0.007 from removing the smearing and −0.008 from the dipolar fields between the atoms (without a sample's shape). Half the change in each element's spin–orbit energy is Ni +0.115, Rh −0.215, Ge +0.000. That splits what two elements cause together equally between them, and would add up to the first part if second order were exact.", "Orbital moments are means over a site's atoms, projected on orthogonalised (Löwdin) atomic orbitals, in second variation, and positive where parallel to the atom's spin.", "As a magnet it has no easy axis, and so no magnetic hardness.", "The dipolar part is summed over the spin density of the run without spin–orbit coupling. It leaves out each atom's field on itself, taking an atom to be all the points that lie nearest to it.", "In its projected form, r²SCAN sees the spin density only along the direction that is being tested, so a tilt of the spins away from that direction has no exchange field. Symmetry lets the spins cant when they lie along some of these directions. The projected form leaves out the energy of that canting, which can exceed the whole anisotropy, and reverse its sign.", "The finest k-mesh has 2,904 points. The directions' energies are summed on it by tetrahedra, which have no smearing but converge more slowly with the k-mesh. The density, the spin and orbital moments and the elements' shares have a Gaussian smearing of 0.1 eV. The PAW data and the cutoff, of 528 eV, are the defaults of the DFT code.", "The remaining notes are on the crystal's structure and ground state.", "The magnetic order is undecided, since the lowest states are too close to rank with confidence.", "The ground state leaves out spin–orbit coupling, which is strong on Rh, and can change or remove the moments, and with them the order and any gap."]}, "run_times": {"this_property": ["r²SCAN single point (20 atoms, 363 k-points, spin-polarised): 71 s on 8 vCPUs (Intel Xeon).", "NumPy and SciPy, dipolar sum over the spin density: 10 s on 8 vCPUs (Intel Xeon).", "r²SCAN single point with force-theorem magnetic anisotropy, continued from the converged state (20 atoms, 363 k-points, 2,904-point k-mesh for the non-self-consistent bands, spin-polarised): 12 min on 8 vCPUs (Intel Xeon).", "Together these used 1.7 vCPU-hours."]}}